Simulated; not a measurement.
{"formula": "AgZnAl", "space_group": "P3m1", "property": "electric field gradients and quadrupole couplings", "method": {"name": "r²SCAN", "program": "dft", "known_error": "In our tests on 74 crystals, 83 quadrupole couplings of various elements lay typically 10% from the measured ones, and within 25% four times in five, though small ones can be far off."}, "notes": ["The gradients are for atoms at rest. Vzz is the tensor's principal value of largest size. A coupling is the size of eQVzz/h, for the isotope's tabulated quadrupole moment Q (Stone, IAEA, INDC(NDS)-0833, 2021)."], "caution": "Some of these results are doubtful; see the notes after them.", "values": {"sites": {"Ag": {"Vzz_1e21_V_per_m2": -0.47, "asymmetry": 0.0}, "Zn": {"Vzz_1e21_V_per_m2": -3.6, "asymmetry": 0.0, "isotope": "67Zn", "quadrupole_coupling_size_MHz": 10.6, "highest_NQR_line_MHz": 3.18}, "Al": {"Vzz_1e21_V_per_m2": -0.77, "asymmetry": 0.0, "Vzz_axis": "along c", "isotope": "27Al", "quadrupole_coupling_size_MHz": 2.74, "highest_NQR_line_MHz": 0.822}}}, "structure": {"cell": {"a": 2.891, "c": 6.556}, "sites": [["Ag", "1a", 0, 0, 0], ["Zn", "1b", "1/3", "2/3", 0.3357], ["Al", "1c", "2/3", "1/3", 0.662]], "relaxed_in": "r²SCAN", "starting_structure": "a calculated one from the Alexandria database"}, "ground_state": {"method": "r²SCAN", "program": "dft", "energy_above_hull_meV_per_atom": 36, "magnetic_order": "none"}, "notes_on_the_results": {"notes": ["By Löwdin's projections, Al's p orbital along the axis of Vzz holds 1.08 electrons, and the two across it 0.76 each on average. These counts move charge from anions to cations, so they compare only between sites with like neighbours, and to about 0.03 electron. In our tests such counts followed large changes of a gradient, but not always those of about 10%.", "At Ag and Zn, a coarser mesh of k-points may change the gradient by up to a quarter, or by 0.04 × 10²¹ V/m² where it is small."]}, "run_times": {"this_property": ["r²SCAN single point with electric field gradients (3 atoms, 24,684 k-points): 20 s on 16 vCPUs (AMD EPYC).", "r²SCAN single point with electric field gradients (3 atoms, 9,000 k-points): 44 s on 4 vCPUs (AMD EPYC).", "r²SCAN single point (3 atoms, 4,608 k-points): 28 s on 4 vCPUs (AMD EPYC).", "Together these used 10 vCPU-minutes."]}}